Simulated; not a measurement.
{"formula": "NaTl2NpBr6", "space_group": "P2_1/c", "property": "Mössbauer parameters", "of": {"nucleus": "237Np"}, "method": {"name": "r²SCAN", "program": "dft", "known_error": "In our tests its isomer shifts missed 6 measured ones by 6 mm/s on average, of a range of 92."}, "notes": ["The parameters are for atoms at rest. They are calculated with harder PAW data than usual. Velocities are for the γ ray of 59.54 keV. They are calculated without the U, on the structure and in the magnetic order that r²SCAN+U gave. The coupling is eQVzz, for the ground level's tabulated quadrupole moment Q of +3886 mb (Stone, IAEA, INDC(NDS)-0833, 2021).", "The isomer shift is against NpAl₂, from the density at the nucleus by a straight line that is fitted to the measured shifts of 6 sites. So few sites, of which only one is in a metal, make the known error itself unsure. The one of Np(VI) was missed by 16 mm/s when it was left out of the fit. We haven't compared this nucleus's calculated couplings with measured ones.", "Spin–orbit coupling is left out, which can move the gradients at and beside Tl and Np. In our tests it moved some heavy elements' by next to nothing, and Bi's in Bi₂Se₃ by over half.", "The gradients are those of the magnetic state, whose order, uneven filling of the orbitals or slight distortion can give a site a gradient or an asymmetry that the structure's symmetry forbids.", "The remaining notes are on the crystal's structure and ground state.", "The ground state's moments on neptunium are the spins alone, without the orbital moments that spin–orbit coupling brings. The real moments on neptunium, and their order, may be quite different, or they may vanish.", "With spin–orbit coupling a gap in r²SCAN+U is usually too narrow, so it needn't be nearer the real one than the gap without.", "r²SCAN+U can choose the wrong magnetic order, or give one to a crystal that really has none."], "caution": "The crystal's structure or ground state is in some doubt; see the notes after the results.", "values": {"sites": {"Np": {"isomer_shift_mm_per_s": 29, "quadrupole_coupling_mm_per_s": null}}}, "structure": {"cell": {"a": 7.561, "b": 8.24, "c": 13.293, "beta": 123.52}, "sites": [["Na", "2a", 0, 0, 0], ["Tl", "4e", 0.2164, 0.0856, 0.7484], ["Np", "2d", 0.5, 0, 0.5], ["Br", "4e", 0.132, 0.1883, 0.4455], ["Br", "4e", 0.2677, 0.6968, 0.447], ["Br", "4e", 0.3652, 0.0327, 0.2499]], "relaxed_in": "r²SCAN+U (U = 1 eV on Np)", "starting_structure": "a calculated one from the Alexandria database"}, "ground_state": {"method": "r²SCAN+U", "program": "dft", "energy_above_hull_meV_per_atom": 24, "magnetic_order": "ferromagnetic", "kind_of_order_is_decided_in_this_method": false}, "notes_on_the_results": {"notes": ["At Np the calculation gives a quadrupole coupling eQVzz of −13.74 mm/s, from Vzz = −7.02 at 50° to its shortest bond (to Br) and η = 0.40, with Vzz in 10²¹ V/m².", "No quadrupole coupling is given as a value, since the f shell may be partly filled, and this calculation can't be relied on for which of its orbitals are filled.", "No hyperfine field is given, since at Np it usually comes mostly from the 5f electrons' orbital moment, which needs spin–orbit coupling.", "The remaining notes are on the crystal's structure and ground state.", "The magnetic order is undecided, since the lowest states are too close to rank with confidence. The spins lie 7.6 Å or more apart and hardly couple, so they would be paramagnetic at all but the lowest temperatures.", "The electrons with a U may settle in several states, and this is the lowest that a search found in this cell."]}, "run_times": {"this_property": ["r²SCAN single point, 2 runs (20 atoms, spin-polarised): 37 s (18 k-points) and 81 s (60 k-points) on 16 vCPUs (Intel Xeon).", "r²SCAN single point with electric field gradients (20 atoms, 60 k-points, spin-polarised, 800 eV cutoff): 5.0 min on 16 vCPUs (Intel Xeon).", "Together these used 1.9 vCPU-hours."]}}